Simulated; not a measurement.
{"formula": "CaCuZnSn2", "space_group": "I-4m2", "property": "Mössbauer parameters", "of": {"nucleus": "119Sn"}, "method": {"name": "r²SCAN", "program": "dft", "known_error": "In our tests its isomer shifts missed 27 measured ones by 0.12 mm/s on average, and its splittings were typically a quarter off, and too large for tin(II)."}, "notes": ["The parameters are for atoms at rest. Velocities are for the γ ray of 23.87 keV. The splitting has the sign of eQVzz, for the excited level's tabulated quadrupole moment Q of −132 mb (Stone, IAEA, INDC(NDS)-0833, 2021).", "The isomer shift is against CaSnO₃ or SnO₂, from the density at the nucleus by a straight line that is fitted to the measured shifts of 27 sites. How well it ranks similar crystals hasn't been tested.", "Spin–orbit coupling is left out, which can move the gradients at and beside Sn. In our tests it moved some heavy elements' by next to nothing, and Bi's in Bi₂Se₃ by over half."], "values": {"sites": {"Sn": {"isomer_shift_mm_per_s": 1.8, "quadrupole_splitting_mm_per_s": -0.68, "Vzz_1e21_V_per_m2": 8.18, "asymmetry": 0.23, "Vzz_axis": "along c (towards a neighbouring Sn)"}}}, "structure": {"cell": {"a": 4.386, "c": 11.561}, "sites": [["Ca", "2a", 0, 0, 0], ["Cu", "2c", 0, 0.5, 0.25], ["Zn", "2d", 0, 0.5, 0.75], ["Sn", "4e", 0, 0, 0.3784]], "relaxed_in": "r²SCAN", "starting_structure": "a calculated one from the Alexandria database"}, "ground_state": {"method": "r²SCAN", "program": "dft", "energy_above_hull_meV_per_atom": 69, "magnetic_order": "none"}, "notes_on_the_results": {"notes": ["By Löwdin's projections, Sn's valence shell holds 1.51 s and 3.48 p electrons, of which the p orbital along the axis of Vzz holds 1.00 electrons, and the two across it 1.24 each on average. These counts move charge from anions to cations, so they compare only between sites with like neighbours, and to about 0.03 electron. In our tests such counts followed large changes of a gradient, but not always those of about 10%. In a few test crystals an s electron was worth about +3.6 mm/s of shift, and a p electron −0.4."]}, "run_times": {"this_property": ["r²SCAN single point with electric field gradients (5 atoms, 4,000 k-points): 18 s on 16 vCPUs (Intel Xeon).", "r²SCAN single point with electric field gradients (5 atoms, 1,600 k-points): 31 s on 4 vCPUs (AMD EPYC).", "r²SCAN single point (5 atoms, 864 k-points): 24 s on 4 vCPUs (AMD EPYC).", "Together these used 8.5 vCPU-minutes."]}}